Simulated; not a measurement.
{"formula": "Ru2Si3", "space_group": "Pbcn", "property": "band gap", "method": {"name": "HSE06, without phonons or spin–orbit coupling, but for the values that name the coupling", "program": "dft", "known_error": "In our tests on 13 compounds of Ru, Rh or Os without moments, to which it gave under 2.3 eV, HSE06's gap was always wider than the measured one, by 0.35 eV on average."}, "caution": "The crystal's structure or ground state is in some doubt; see the notes after the results.", "structure": {"cell": {"a": 11.084, "b": 8.946, "c": 5.537}, "sites": [["Ru", "4c", 0, 0.0399, 0.25], ["Ru", "4c", 0, 0.5761, 0.25], ["Ru", "8d", 0.2457, 0.1877, 0.2372], ["Si", "8d", 0.0739, 0.2061, 0.9427], ["Si", "8d", 0.1328, 0.3971, 0.3964], ["Si", "8d", 0.1792, 0.0631, 0.5869]], "relaxed_in": "r²SCAN", "starting_structure": "a calculated one from the Materials Project"}, "values": {"band_gap_eV": 1.09, "gap_type": "direct", "valence_top_at": "Γ", "conduction_bottom_at": "Γ", "least_direct_gap_eV": 1.09, "band_gap_with_spin_orbit_eV": 1.08}, "measured": ["The measured band gap is 0.84 eV, a direct gap, at an unstated temperature, by photothermal deflection spectroscopy, on a single crystal, taken here to be of the form with space group Pbcn (Lenssen et al., Journal of Applied Physics, 2001).", "A measured gap includes the effects of vibrations and of spin–orbit coupling, which usually narrow it, and an optical one is lower again by the exciton's binding. Where the gap is indirect, a value that isn't said to be direct or indirect may be the lowest direct gap.", "Measured: band gap 1.04 eV (orthorhombic, single crystal).", "Measured: band gap 1.08 eV (orthorhombic, single crystal, from intrinsic conduction, high-temperature resistivity).", "Measured: band gap 0.7 eV (orthorhombic, bulk sample, from intrinsic conduction, high-temperature resistivity).", "Measured: band gap 1.08 eV (orthorhombic, resistivity vs temperature)."], "ground_state": {"method": "r²SCAN", "program": "dft", "energy_above_hull_meV_per_atom": 0, "band_gap_eV": 0.66, "magnetic_order": "none"}, "notes_on_the_results": {"notes": ["The gap with spin–orbit coupling is HSE06's, less the 0.01 eV that the coupling takes from the gap in r²SCAN on this structure.", "The remaining notes are on the crystal's structure and ground state.", "Learned potentials relaxed some other structures of this formula and put them higher, and DFT didn't calculate them, so one may still be lower."]}, "run_times": {"this_property": ["HSE06 single point with band energies (40 atoms, 45 k-points, bands at 1 k-point): 3.5 min on 32 vCPUs (AMD EPYC).", "r²SCAN+SOC single point with band energies (40 atoms, 45 k-points, with a search for the band edges): 28 min on 16 vCPUs (AMD EPYC).", "Together these used 9.4 vCPU-hours.", "Of these, the runs added for a study of the band edges with spin–orbit coupling used 7.5 vCPU-hours."]}}